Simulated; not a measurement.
{"formula": "Mg3Au4In4", "space_group": "Immm", "property": "Mössbauer parameters", "of": {"nucleus": "197Au"}, "method": {"name": "r²SCAN", "program": "dft", "known_error": "Those of linear gold(I) were 11 to 38% too small, and those of square-planar gold(III) up to 1.9 mm/s off, most of all where the measured one is near zero."}, "notes": ["Spin–orbit coupling is left out, which can move the gradients at and beside Au and In. In our tests it moved some heavy elements' by next to nothing, and Bi's in Bi₂Se₃ by over half.", "Where the asymmetry is near 1, the signs and Vzz's axis say little.", "The line was fitted to shifts from −1.47 to +2.45 mm/s, so one outside that range may be further off."], "caution": "Some of these results are doubtful; see the notes after them.", "structure": {"cell": {"a": 3.329, "b": 8.222, "c": 16.625}, "sites": [["Mg", "2a", 0, 0, 0], ["Mg", "4j", 0.5, 0, 0.4066], ["Au", "4h", 0, 0.2186, 0.5], ["Au", "4i", 0, 0, 0.2656], ["In", "8l", 0, 0.308, 0.3387]], "relaxed_in": "r²SCAN", "starting_structure": "a guess, made by putting other elements into a known structure and scaling its cell"}, "values": {"sites": {"Au1": {"isomer_shift_mm_per_s": null, "quadrupole_splitting_mm_per_s": -1.07, "Vzz_1e21_V_per_m2": -9.02, "asymmetry": 0.86, "Vzz_axis": "along c"}, "Au2": {"isomer_shift_mm_per_s": null, "quadrupole_splitting_mm_per_s": 1.3, "Vzz_1e21_V_per_m2": 12.2, "asymmetry": 0.2, "Vzz_axis": "along a"}}}, "ground_state": {"method": "r²SCAN", "program": "dft", "energy_above_hull_meV_per_atom": 87, "magnetic_order": "none"}, "notes_on_the_results": {"notes": ["The parameters are for atoms at rest. Velocities are for the γ ray of 77.3 keV. The splitting has the sign of eQVzz, for the ground level's tabulated quadrupole moment Q of +547 mb (Stone, IAEA, INDC(NDS)-0833, 2021). A site's number counts its element's sites in the structure's order.", "At Au1 the isomer shift comes out as +4.43 mm/s.", "At Au2 the isomer shift comes out as +4.28 mm/s.", "At Au2, a coarser mesh of k-points changes the quadrupole splitting by 0.10 mm/s.", "By Löwdin's projections in the DFT code, Au1's d orbitals hold 9.76 electrons, and dxy + dx²−y² − (dxz + dyz)/2 − dz² is +0.06, with z along the axis of Vzz; Au2's d orbitals hold 9.67 electrons, and dxy + dx²−y² − (dxz + dyz)/2 − dz² is −0.06, with z along the axis of Vzz. These counts move charge from anions to cations, so they compare only between sites with like neighbours, and to about 0.03 electron. A positive imbalance makes Vzz more positive, but uneven p orbitals, which aren't counted, often outweigh it.", "The isomer shift is against a source in Pt, from the density at the nucleus by a straight line that is fitted to the measured shifts of 12 sites. It misses those by nearly a fifth of their range, so the shift isn't given as a value.", "The remaining notes are on the crystal's structure and ground state.", "The crystal's relaxation moved far from the starting structure."]}, "run_times": {"this_property": ["r²SCAN single point with electric field gradients (11 atoms, 800 k-points): 70 s on 4 vCPUs (Intel Xeon).", "r²SCAN single point with electric field gradients on a coarser k-mesh as a check (11 atoms, 405 k-points): 28 s on 4 vCPUs (Intel Xeon).", "r²SCAN single point (11 atoms, 405 k-points): 53 s on 4 vCPUs (Intel Xeon).", "Together these used 10 vCPU-minutes."]}}